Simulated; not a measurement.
{"formula": "SrCaMn2O6", "space_group": "Pmc2_1", "property": "refractive index and optical absorption", "method": {"name": "r²SCAN+U by independent particles, moved to HSE06's gap, without excitons, local fields, phonons or spin–orbit coupling", "program": "dft", "known_error": "We have no test on magnets, and in our tests on 54 other crystals with direct gaps over 1.2 eV, it missed the refractive index measured below the gap by 3% on average."}, "notes": ["In a magnet one shift for all transitions is crude, and those within an ion's own shell, which colour many such crystals, are missing.", "The onsets share the error of HSE06's gap. In our tests on 44 magnetic insulators of 3d metals, HSE06 missed the measured gap, mostly an edge of absorption, by 0.7 eV on average, and was usually too wide.", "The remaining notes are on the crystal's structure and ground state.", "In our tests on oxides, the gap in r²SCAN with a U missed measured ones by 0.5 eV on average, and was about as often too wide as too narrow.", "r²SCAN+U can choose the wrong magnetic order, or give one to a crystal that really has none."], "structure": {"cell": {"a": 7.527, "b": 5.333, "c": 5.313}, "sites": [["Sr", "2a", 0, 0.2468, 0], ["Ca", "2b", 0.5, 0.2517, 0.0373], ["Mn", "4c", 0.2546, 0.2489, 0.5149], ["O", "2a", 0, 0.2899, 0.5135], ["O", "2b", 0.5, 0.1909, 0.5048], ["O", "4c", 0.2327, 0.0239, 0.2395], ["O", "4c", 0.2841, 0.4753, 0.7881]], "relaxed_in": "r²SCAN+U (U = 1.7 eV on Mn)", "starting_structure": "a calculated one from the Materials Project"}, "values": {"refractive_index_at_long_wavelengths": 2.61, "electronic_permittivity": 6.8, "refractive_index_at_589_nm": 2.99, "refractive_index_at_589_nm_by_polarisation": {"along a": 3.0, "along b": 3.01, "along c": 2.98}, "birefringence_at_long_wavelengths": 0.009, "birefringence_at_589_nm": 0.022, "abbe_number": null, "onset_of_direct_absorption_at_1_per_μm_eV": 2.42, "onset_above_band_gap_eV": 0.11, "onset_of_direct_absorption_at_10_per_μm_eV": 2.6, "direct_absorption_at_589_nm_per_μm": 0, "efficiency_of_an_ideal_solar_cell_0.5_μm_thick_by_direct_absorption_percent": 13.6}, "ground_state": {"method": "r²SCAN+U", "program": "dft", "energy_above_hull_meV_per_atom": 40, "magnetic_order": "antiferromagnetic"}, "notes_on_the_results": {"notes": ["Every transition is moved up by 1.06 eV, which makes the least direct gap 2.31 eV, as in HSE06. That is also its band gap.", "The transition across r²SCAN+U's least direct gap, at Γ, is forbidden or nearly so: its Kane energy 2|p|²/m is under 0.01 eV. The first transition at that point whose mean Kane energy is 1 eV or more lies 0.36 eV higher.", "The polarisations' onsets lie close together: their spread, from where one reaches 1 per μm to where all do, is 0.03 eV.", "Up to 9 eV, the mean ε₂, smoothed by 0.1 eV, has peaks of 8.6 at 3.3 eV and 8.3 at 5.2 eV.", "The mean index rises by 0.7983 from 656 to 486 nm, for an Abbe number of 2.5, which doesn't count, since the crystal absorbs at or near those wavelengths.", "Sunlight (AM1.5G) offers 8.9 mA/cm² above the band gap of 2.31 eV, of which a film 500 nm thick on a mirror, with no reflection at its front, absorbs 7.4. With only the radiative loss of a perfect absorber with that gap, a film's efficiency would be 13.6%."]}, "run_times": {"this_property": ["HSE06 single point with band energies (20 atoms, 32 k-points, bands at 2 k-points, spin-polarised): 68 s on 16 vCPUs (AMD EPYC).", "r²SCAN+U single point with independent-particle optics (20 atoms, 192 k-points, 96-point k-mesh for the optics, 177 bands, k·p interpolation between the k-points, spin-polarised): 2.2 min on 16 vCPUs (AMD EPYC).", "r²SCAN+U single point with independent-particle optics (20 atoms, 192 k-points, 1 k-point for the optics, 65 empty bands, spin-polarised): 74 s on 16 vCPUs (AMD EPYC).", "Together these used 74 vCPU-minutes."]}}